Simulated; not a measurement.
{"material": "amorphous Hf₀.₉Pr₀.₁O₁.₉₅ on GaN", "family": "amorphous insulators on GaN and silicon carbide", "design": {"channel": "GaN", "host": "Hf", "guest": "Pr", "share": 0.1, "nitrogen": 0}, "what": "one cell of amorphous Hf₀.₉Pr₀.₁O₁.₉₅", "formula": "Hf32Pr4O70", "method": "Quenched from the melt with the learned potential PET-MAD, which also gave the vibrations, and relaxed with its cell in r²SCAN (our DFT code). The gap with vibrations is from one snapshot, so its difference from the gap at rest is noisy. A gap is at Γ. It passes over one filled level for every 20 anions, and up to as many empty ones that are spread over fewer than ten atoms. The optical permittivity is from r²SCAN in VASP.", "check_against_measurements": {"summary": "Barriers for holes were compared with 18 photoemission values from three groups, mostly of simple oxides on GaN. A change of insulator within one group's values was 0.63 eV off, against 1.03 eV for predicting no change, but among the metal oxides alone it was hardly better than predicting no change. Barriers for electrons failed the same check (1.6 eV off, no better than no change), and oxynitrides, the interface's own dipole and the other properties are unchecked.", "properties": {"barrier for holes": {"bar": "missed, with an error in a change of 0.63 eV, where 0.5 was allowed and predicting no change gives 1.03", "least_change_taken_as_resolved": "0.65 eV"}}, "failed": {"barrier for electrons": "an error in a change of 1.63 eV, against a bar of 0.50 and 1.60 for predicting no change"}}, "known_limit": "Against 12 measured cases on GaN and SiC, ten of this method's conduction edges were within about 0.8 eV, as often high as low. MgO's was about 3 eV too low, and that of an oxide of Al and Ti 1.5 eV too high. So a change in the barrier for electrons between insulators was no better than predicting none. Where our DFT code holds a lanthanide's 4f shell in the core, it uses pslibrary's PAW files with an added f projector. That projector was set by agreement with VASP, so a repeat in VASP isn't wholly independent.", "caveats": ["The learned potential treated Pr as La. DFT has Pr with its 4f shell in the core, so the edges leave out any 4f levels.", "By our own rule, a cell is partly crystallised if its cations' strongest Bragg peak is over half a perfect crystal's. Glassy ones have 0.15 to 0.4 of it, and some lie between.", "The hybrid's gaps of these glasses can miss those of real films by about 2 eV either way. Silica's is 9.9 eV against a measured 8.9 (Afanas'ev and Stesmans, 2000), and MgO's barriers on GaN are 2.3 eV for holes and 0.1 for electrons, against a measured 1.2 and 2.8 (Supardan and colleagues, 2019)."], "quench_ps": 13.8, "partly_crystallised": false, "density_g_cm3": 8.586, "optical_permittivity_zz": 4.143, "gap_ev": {"r2scan": 4.42, "hse06": 5.472, "dielectric_dependent_pbe0": 6.144, "dielectric_dependent_pbe0_with_vibrations": 5.756}, "cations": {"Hf": {"anions_around": 6.219, "median_bond_angstrom": 2.104}, "Pr": {"anions_around": 6.75, "median_bond_angstrom": 2.457}}, "largest_force_left_ev_angstrom": 0.038, "structure_from_learned_potential": {"lattice_angstrom": [[11.306, 0.0, 0.0], [0.0, 11.306, 0.0], [0.0, 0.0, 11.306]], "sites_fractional": [["O", 0.1347, 0.9539, 0.4296], ["O", 0.3253, 0.559, 0.2355], ["O", 0.1987, 0.1187, 0.9065], ["O", 0.3635, 0.6151, 0.485], ["O", 0.9149, 0.4412, 0.7211], ["O", 0.2804, 0.7382, 0.0405], ["Hf", 0.5429, 0.2998, 0.6671], ["Hf", 0.3057, 0.8604, 0.168], ["Hf", 0.7014, 0.6605, 0.2899], ["Hf", 0.0833, 0.3619, 0.2946], ["Hf", 0.5227, 0.886, 0.3943], ["Hf", 0.5857, 0.1674, 0.2157], ["Hf", 0.3508, 0.3895, 0.1627], ["O", 0.9018, 0.3134, 0.2297], ["O", 0.2962, 0.504, 0.0166], ["O", 0.4713, 0.6155, 0.8696], ["Hf", 0.7422, 0.1058, 0.5145], ["O", 0.3147, 0.2373, 0.0646], ["O", 0.6177, 0.7172, 0.4639], ["Hf", 0.2471, 0.183, 0.7408], ["O", 0.2575, 0.3393, 0.3242], ["O", 0.6348, 0.479, 0.6452], ["Pr", 0.6568, 0.9361, 0.9977], ["Hf", 0.884, 0.1642, 0.1248], ["O", 0.0359, 0.9587, 0.7456], ["O", 0.2569, 0.7901, 0.6589], ["O", 0.6707, 0.2322, 0.7817], ["O", 0.7552, 0.7436, 0.704], ["O", 0.2918, 0.9029, 0.8754], ["Pr", 0.3812, 0.211, 0.4329], ["Pr", 0.0937, 0.936, 0.9546], ["Hf", 0.0857, 0.433, 0.8005], ["O", 0.4752, 0.3269, 0.8335], ["Hf", 0.1195, 0.8893, 0.5952], ["O", 0.1536, 0.402, 0.1314], ["O", 0.7233, 0.5963, 0.1221], ["O", 0.9746, 0.4317, 0.4341], ["O", 0.4672, 0.2882, 0.2555], ["Hf", 0.7729, 0.8026, 0.537], ["O", 0.233, 0.3391, 0.8484], ["O", 0.492, 0.0461, 0.3134], ["O", 0.853, 0.2257, 0.5878], ["O", 0.23, 0.0041, 0.1112], ["Hf", 0.5243, 0.5377, 0.5107], ["O", 0.8411, 0.5469, 0.304], ["O", 0.1276, 0.6778, 0.4936], ["O", 0.1301, 0.4585, 0.619], ["Hf", 0.2492, 0.6636, 0.3563], ["O", 0.9522, 0.8184, 0.5856], ["O", 0.0129, 0.3467, 0.9352], ["Hf", 0.3628, 0.0755, 0.9846], ["O", 0.6743, 0.3186, 0.1459], ["O", 0.5744, 0.7477, 0.0165], ["Hf", 0.3693, 0.4671, 0.8599], ["O", 0.692, 0.4448, 0.8801], ["O", 0.5365, 0.1394, 0.0365], ["O", 0.3636, 0.2533, 0.6331], ["O", 0.4599, 0.9247, 0.5504], ["O", 0.699, 0.2259, 0.36], ["O", 0.0748, 0.2249, 0.4365], ["Hf", 0.2447, 0.6005, 0.634], ["O", 0.0185, 0.5974, 0.0427], ["O", 0.6155, 0.5133, 0.3484], ["O", 0.9952, 0.1244, 0.9939], ["O", 0.3758, 0.8045, 0.3234], ["O", 0.4015, 0.0936, 0.8066], ["Hf", 0.4219, 0.7769, 0.9282], ["Hf", 0.0475, 0.0727, 0.3389], ["Hf", 0.6135, 0.573, 0.9823], ["Hf", 0.9607, 0.6101, 0.4251], ["O", 0.2012, 0.5719, 0.8078], ["O", 0.8396, 0.6082, 0.553], ["Hf", 0.6211, 0.2955, 0.9479], ["Pr", 0.8729, 0.1832, 0.8123], ["O", 0.5146, 0.8729, 0.8116], ["Hf", 0.873, 0.6855, 0.0224], ["O", 0.4403, 0.9225, 0.0578], ["Hf", 0.1758, 0.5947, 0.1131], ["O", 0.1672, 0.7591, 0.2245], ["O", 0.2342, 0.0319, 0.6422], ["O", 0.8108, 0.9849, 0.8749], ["Hf", 0.746, 0.3827, 0.2869], ["O", 0.8863, 0.0473, 0.3993], ["O", 0.9583, 0.0023, 0.1963], ["Hf", 0.7748, 0.554, 0.7258], ["O", 0.6956, 0.9437, 0.4282], ["O", 0.3918, 0.5103, 0.677], ["O", 0.0814, 0.1958, 0.1977], ["O", 0.7796, 0.2085, 0.9883], ["O", 0.7345, 0.0584, 0.1731], ["O", 0.6401, 0.826, 0.2504], ["O", 0.849, 0.7635, 0.3663], ["Hf", 0.9981, 0.3232, 0.5691], ["O", 0.5068, 0.433, 0.0336], ["O", 0.8278, 0.827, 0.1145], ["O", 0.0747, 0.2484, 0.7126], ["Hf", 0.1331, 0.2482, 0.0219], ["Hf", 0.3832, 0.9369, 0.7099], ["Hf", 0.8779, 0.872, 0.761], ["O", 0.783, 0.9708, 0.6307], ["O", 0.1016, 0.5546, 0.2953], ["O", 0.5836, 0.1588, 0.5666], ["O", 0.9568, 0.7836, 0.8963], ["O", 0.7671, 0.6394, 0.8921], ["O", 0.497, 0.3704, 0.4961], ["Hf", 0.8085, 0.9226, 0.2703]]}, "structure_after_r2scan": {"lattice_angstrom": [[11.24, -0.137, 0.52], [-0.137, 11.085, 0.051], [0.52, 0.051, 11.507]], "sites_fractional": [["O", 0.1367, 0.962, 0.445], ["O", 0.3378, 0.56, 0.2254], ["O", 0.1909, 0.1081, 0.9222], ["O", 0.3585, 0.6099, 0.4791], ["O", 0.9088, 0.4429, 0.7225], ["O", 0.3055, 0.7265, 0.0356], ["Hf", 0.5209, 0.2913, 0.6614], ["Hf", 0.3256, 0.8507, 0.1576], ["Hf", 0.7127, 0.6676, 0.2915], ["Hf", 0.0945, 0.3584, 0.3065], ["Hf", 0.5211, 0.8917, 0.3922], ["Hf", 0.605, 0.1847, 0.216], ["Hf", 0.366, 0.3869, 0.1593], ["O", 0.9322, 0.3239, 0.2264], ["O", 0.3092, 0.4961, 0.0125], ["O", 0.4807, 0.6004, 0.8772], ["Hf", 0.7321, 0.111, 0.5066], ["O", 0.3243, 0.2355, 0.0548], ["O", 0.609, 0.7242, 0.461], ["Hf", 0.225, 0.1779, 0.7524], ["O", 0.2693, 0.3455, 0.3261], ["O", 0.6229, 0.4663, 0.6423], ["Pr", 0.6642, 0.94, 0.0451], ["Hf", 0.8691, 0.2458, 0.0772], ["O", 0.9904, 0.9653, 0.7374], ["O", 0.2308, 0.7901, 0.6639], ["O", 0.6449, 0.218, 0.765], ["O", 0.7269, 0.7305, 0.7029], ["O", 0.3016, 0.9015, 0.8819], ["Pr", 0.3769, 0.2117, 0.4331], ["Pr", 0.0714, 0.9357, 0.0145], ["Hf", 0.0604, 0.4205, 0.8128], ["O", 0.4598, 0.3383, 0.8317], ["Hf", 0.1001, 0.8924, 0.6029], ["O", 0.1638, 0.4012, 0.1391], ["O", 0.7238, 0.6107, 0.1187], ["O", 0.9496, 0.4273, 0.4351], ["O", 0.4784, 0.2948, 0.2564], ["Hf", 0.7612, 0.811, 0.5445], ["O", 0.2102, 0.3343, 0.8603], ["O", 0.5068, 0.0518, 0.3063], ["O", 0.8446, 0.2237, 0.5867], ["O", 0.2456, 0.9945, 0.1132], ["Hf", 0.5217, 0.5421, 0.5184], ["O", 0.8625, 0.5687, 0.2859], ["O", 0.1243, 0.6773, 0.4921], ["O", 0.1256, 0.453, 0.6192], ["Hf", 0.2581, 0.6595, 0.3533], ["O", 0.9366, 0.8028, 0.5965], ["O", 0.9952, 0.3514, 0.9731], ["Hf", 0.3626, 0.0689, 0.9722], ["O", 0.7211, 0.3327, 0.1619], ["O", 0.5932, 0.7528, 0.9888], ["Hf", 0.349, 0.4762, 0.8458], ["O", 0.6869, 0.449, 0.8666], ["O", 0.5515, 0.1458, 0.0444], ["O", 0.3394, 0.259, 0.6374], ["O", 0.4258, 0.9397, 0.531], ["O", 0.7045, 0.2332, 0.3681], ["O", 0.0807, 0.2293, 0.4489], ["Hf", 0.2316, 0.6045, 0.6293], ["O", 0.0328, 0.6086, 0.0537], ["O", 0.6396, 0.5128, 0.3609], ["O", 0.9918, 0.1249, 0.0402], ["O", 0.3881, 0.8027, 0.3112], ["O", 0.3942, 0.0973, 0.7924], ["Hf", 0.4429, 0.7767, 0.9076], ["Hf", 0.0586, 0.0693, 0.3404], ["Hf", 0.6202, 0.5715, 0.9821], ["Hf", 0.96, 0.6205, 0.4225], ["O", 0.182, 0.5611, 0.8057], ["O", 0.8259, 0.6003, 0.544], ["Hf", 0.6059, 0.2894, 0.9229], ["Pr", 0.8449, 0.1266, 0.772], ["O", 0.4908, 0.8291, 0.7469], ["Hf", 0.8843, 0.6823, 0.0257], ["O", 0.4557, 0.9241, 0.0327], ["Hf", 0.1883, 0.5913, 0.1159], ["O", 0.1805, 0.7549, 0.223], ["O", 0.2102, 0.0302, 0.6584], ["O", 0.776, 0.9484, 0.8734], ["Hf", 0.7821, 0.3908, 0.3111], ["O", 0.8861, 0.0639, 0.3889], ["O", 0.0054, 0.9529, 0.2235], ["Hf", 0.7618, 0.5461, 0.7168], ["O", 0.6927, 0.9484, 0.4275], ["O", 0.3886, 0.5384, 0.6745], ["O", 0.1222, 0.1896, 0.2171], ["O", 0.7718, 0.2219, 0.9457], ["O", 0.7643, 0.0801, 0.1711], ["O", 0.6556, 0.8363, 0.2424], ["O", 0.8497, 0.775, 0.3738], ["Hf", 0.9936, 0.3284, 0.5745], ["O", 0.5296, 0.4231, 0.0509], ["O", 0.8564, 0.8378, 0.1084], ["O", 0.0493, 0.2456, 0.7288], ["Hf", 0.1422, 0.2466, 0.0404], ["Hf", 0.3624, 0.9311, 0.7032], ["Hf", 0.8647, 0.8285, 0.7811], ["O", 0.7696, 0.9755, 0.6275], ["O", 0.1105, 0.5502, 0.3049], ["O", 0.5648, 0.1549, 0.5561], ["O", 0.9773, 0.7882, 0.9006], ["O", 0.8, 0.6417, 0.881], ["O", 0.4849, 0.3738, 0.4984], ["Hf", 0.8282, 0.9382, 0.2687]]}, "run_times": ["r²SCAN and HSE06 on the channel's crystal in our DFT code (4 atoms): 11 s on 16 vCPUs (Intel Xeon).", "melt, quench and vibrations of the glass with PET-MAD, 6 runs (106 atoms): 1,609 to 2,094 s each on 4 vCPUs (AMD EPYC).", "r²SCAN relaxation of the glass in our DFT code, 6 runs (106 atoms): 144 to 896 s each on 16 vCPUs (AMD EPYC, Intel Xeon).", "levels of the glass in our DFT code, once with HSE06 and twice with dielectric-dependent PBE0, 6 runs (106 atoms): 739 to 2,829 s each on 16 vCPUs (Intel Xeon).", "melt and quench of the insulator on the channel with PET-MAD, 10 runs (283 atoms): 890 to 1,595 s each on 16 vCPUs (AMD EPYC, Intel Xeon).", "r²SCAN relaxation of the stack in our DFT code, 10 runs (373 atoms): 545 to 998 s each on 16 vCPUs (Intel Xeon)."]}